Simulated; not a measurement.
{"material": "amorphous Ta₀.₉Si₀.₁O₂.₄₅ on InGaAs₂", "family": "amorphous insulators on silicon, germanium and other cubic channels", "design": {"channel": "InGaAs2", "host": "Ta", "guest": "Si", "share": 0.1, "nitrogen": 0}, "what": "one cell of amorphous Ta₀.₉Si₀.₁O₂.₄₅", "formula": "Ta26O71Si3", "method": "Quenched from the melt with the learned potential PET-MAD, which also gave the vibrations, and relaxed with its cell in r²SCAN (our DFT code). The gap with vibrations is from one snapshot, so its difference from the gap at rest is noisy. A gap is at Γ. It passes over one filled level for every 20 anions, and up to as many empty ones that are spread over fewer than ten atoms. The optical permittivity is from r²SCAN in VASP.", "check_against_measurements": {"summary": "This method failed its check, against internal photoemission from one group on 12 channels and photoemission from seven groups on silicon. Between channels, a change in the insulator's conduction edge over the channel's valence edge was 0.68 eV off (root mean square), where 0.5 was allowed and predicting no change gives 0.70. A change of insulator was 0.69 eV off for electrons, against 0.64, and 0.87 for holes, against 0.92. Without silica, both were about twice as far off as predicting no change. Against internal photoemission, the conduction edges of insulators other than silica lay 0.5 eV too low on silicon, on average, and 0.5 eV too high on germanium. Barriers for holes were 0.7 eV too high on average, and Al₂O₃'s and HfO₂'s on silicon 0.9 to 2.3 eV too high. Nine of the alloy channels weren't compared, SiGe among them. The channel's gap, which the barrier for electrons subtracts, is unchecked, as are the density, the permittivity and the bonds.", "properties": {}}, "caveats": ["By our own rule, a cell is partly crystallised if its cations' strongest Bragg peak is over half a perfect crystal's. Glassy ones have 0.15 to 0.4 of it, and some lie between.", "The hybrid's gaps of these glasses can miss those of real films by about 2 eV either way. Silica's is 9.9 eV against a measured 8.9 (Afanas'ev and Stesmans, 2000)."], "quench_ps": 14.7, "partly_crystallised": false, "density_g_cm3": 5.889, "optical_permittivity_zz": 3.378, "gap_ev": {"r2scan": 3.999, "hse06": 5.053, "dielectric_dependent_pbe0": 6.253, "dielectric_dependent_pbe0_with_vibrations": 6.063}, "cations": {"Si": {"anions_around": 4.0, "median_bond_angstrom": 1.624}, "Ta": {"anions_around": 5.231, "median_bond_angstrom": 1.93}}, "largest_force_left_ev_angstrom": 0.051, "structure_from_learned_potential": {"lattice_angstrom": [[11.838, 0.0, 0.0], [0.0, 11.838, 0.0], [0.0, 0.0, 11.838]], "sites_fractional": [["O", 0.4168, 0.0432, 0.1018], ["Ta", 0.3964, 0.4861, 0.0898], ["Ta", 0.428, 0.1826, 0.0093], ["O", 0.5471, 0.6306, 0.6535], ["Ta", 0.4436, 0.9062, 0.8107], ["O", 0.2578, 0.1634, 0.998], ["O", 0.3413, 0.6525, 0.4432], ["Ta", 0.4672, 0.7278, 0.3858], ["O", 0.0557, 0.1517, 0.9884], ["O", 0.4178, 0.0068, 0.6953], ["Ta", 0.8163, 0.4273, 0.9633], ["O", 0.7768, 0.6945, 0.639], ["O", 0.501, 0.8212, 0.501], ["O", 0.7347, 0.8282, 0.4655], ["O", 0.3018, 0.5394, 0.9698], ["Ta", 0.4979, 0.935, 0.1805], ["O", 0.1412, 0.3833, 0.1069], ["O", 0.9824, 0.439, 0.2874], ["Ta", 0.943, 0.6688, 0.5822], ["O", 0.3339, 0.2172, 0.6495], ["O", 0.5961, 0.8572, 0.7039], ["Ta", 0.8575, 0.9434, 0.4948], ["O", 0.3108, 0.9496, 0.8984], ["O", 0.7656, 0.0336, 0.9174], ["O", 0.4106, 0.7476, 0.8231], ["O", 0.2053, 0.3374, 0.8429], ["O", 0.5988, 0.2586, 0.3275], ["O", 0.9878, 0.3723, 0.9227], ["O", 0.1793, 0.1137, 0.7766], ["Ta", 0.2362, 0.5489, 0.5286], ["O", 0.3006, 0.514, 0.2051], ["O", 0.0932, 0.6278, 0.5426], ["O", 0.8982, 0.0177, 0.0977], ["O", 0.7836, 0.3464, 0.2334], ["O", 0.631, 0.0891, 0.7296], ["O", 0.4561, 0.1656, 0.8615], ["Ta", 0.1988, 0.2781, 0.6928], ["O", 0.9008, 0.9585, 0.3459], ["Ta", 0.7957, 0.4055, 0.6559], ["O", 0.3884, 0.3349, 0.0339], ["O", 0.3948, 0.4696, 0.5519], ["O", 0.0515, 0.2321, 0.6456], ["O", 0.7944, 0.5778, 0.9016], ["Ta", 0.623, 0.1183, 0.3972], ["Ta", 0.7491, 0.6914, 0.3426], ["O", 0.9902, 0.7241, 0.7447], ["O", 0.5081, 0.5971, 0.0558], ["Ta", 0.5055, 0.4704, 0.6567], ["Ta", 0.495, 0.1605, 0.6815], ["O", 0.9518, 0.8246, 0.5497], ["Ta", 0.1311, 0.4948, 0.2401], ["O", 0.5319, 0.0156, 0.3227], ["O", 0.5702, 0.2085, 0.0877], ["Ta", 0.6312, 0.3241, 0.1805], ["O", 0.0953, 0.6303, 0.2006], ["O", 0.762, 0.8095, 0.8555], ["Ta", 0.1161, 0.3077, 0.9741], ["O", 0.8244, 0.259, 0.5979], ["O", 0.6825, 0.4112, 0.0396], ["O", 0.9757, 0.0521, 0.5392], ["O", 0.7826, 0.5605, 0.2599], ["O", 0.9286, 0.1399, 0.8121], ["Ta", 0.6364, 0.7442, 0.5915], ["Ta", 0.3185, 0.62, 0.8301], ["O", 0.8265, 0.2526, 0.0104], ["O", 0.654, 0.9432, 0.1495], ["Si", 0.7891, 0.7089, 0.9441], ["O", 0.9113, 0.5062, 0.6346], ["Ta", 0.0394, 0.7711, 0.8808], ["Ta", 0.8871, 0.1208, 0.9686], ["O", 0.8699, 0.6468, 0.4394], ["Si", 0.5756, 0.7045, 0.1037], ["Ta", 0.1846, 0.0464, 0.9092], ["Ta", 0.803, 0.9673, 0.2132], ["O", 0.896, 0.4796, 0.0916], ["O", 0.6647, 0.4578, 0.5936], ["O", 0.8264, 0.987, 0.6829], ["O", 0.193, 0.4097, 0.6102], ["Ta", 0.7078, 0.9549, 0.7911], ["O", 0.4941, 0.8109, 0.0757], ["O", 0.9228, 0.7331, 0.9824], ["Ta", 0.9197, 0.1424, 0.6533], ["O", 0.1866, 0.4857, 0.393], ["O", 0.7995, 0.8025, 0.244], ["O", 0.7782, 0.3756, 0.8064], ["O", 0.067, 0.9287, 0.9016], ["Si", 0.8643, 0.4559, 0.2235], ["O", 0.7415, 0.0967, 0.2755], ["O", 0.4286, 0.5047, 0.7924], ["O", 0.5181, 0.4275, 0.1963], ["O", 0.256, 0.6116, 0.6884], ["O", 0.588, 0.7024, 0.2438], ["O", 0.5347, 0.3159, 0.6996], ["O", 0.5626, 0.9502, 0.8946], ["O", 0.1776, 0.7035, 0.8929], ["O", 0.6992, 0.7135, 0.0469], ["O", 0.7407, 0.0607, 0.4917], ["O", 0.412, 0.836, 0.2825], ["O", 0.6145, 0.6515, 0.4394], ["O", 0.5292, 0.1498, 0.5269]]}, "structure_after_r2scan": {"lattice_angstrom": [[11.701, 0.171, 0.216], [0.171, 11.955, 0.212], [0.216, 0.212, 11.953]], "sites_fractional": [["O", 0.4114, 0.0475, 0.1042], ["Ta", 0.3951, 0.4871, 0.0856], ["Ta", 0.4263, 0.1864, 0.0087], ["O", 0.5463, 0.6335, 0.6493], ["Ta", 0.4438, 0.9073, 0.8133], ["O", 0.2531, 0.1661, 0.9984], ["O", 0.3438, 0.6501, 0.4409], ["Ta", 0.4696, 0.7305, 0.3877], ["O", 0.0513, 0.15, 0.9908], ["O", 0.4174, 0.0149, 0.7041], ["Ta", 0.8196, 0.4265, 0.9638], ["O", 0.7773, 0.696, 0.6403], ["O", 0.4981, 0.8207, 0.5022], ["O", 0.7366, 0.8308, 0.4661], ["O", 0.3032, 0.5433, 0.9664], ["Ta", 0.493, 0.9378, 0.1832], ["O", 0.1385, 0.3775, 0.1107], ["O", 0.9783, 0.4214, 0.2888], ["Ta", 0.9444, 0.674, 0.5868], ["O", 0.3381, 0.2271, 0.6532], ["O", 0.5993, 0.861, 0.7032], ["Ta", 0.8585, 0.9476, 0.4882], ["O", 0.3118, 0.9501, 0.9082], ["O", 0.767, 0.0298, 0.912], ["O", 0.4067, 0.7509, 0.8138], ["O", 0.202, 0.3381, 0.8437], ["O", 0.5877, 0.2545, 0.3253], ["O", 0.987, 0.3666, 0.9301], ["O", 0.1852, 0.1167, 0.7831], ["Ta", 0.2375, 0.547, 0.5273], ["O", 0.2939, 0.5085, 0.1999], ["O", 0.0988, 0.6342, 0.5443], ["O", 0.8957, 0.0126, 0.091], ["O", 0.7755, 0.345, 0.2353], ["O", 0.6344, 0.0886, 0.7281], ["O", 0.459, 0.1719, 0.862], ["Ta", 0.198, 0.2798, 0.6966], ["O", 0.9014, 0.9579, 0.3388], ["Ta", 0.8046, 0.4075, 0.6569], ["O", 0.3844, 0.3373, 0.0309], ["O", 0.3989, 0.4701, 0.5556], ["O", 0.0632, 0.2212, 0.6366], ["O", 0.7997, 0.5785, 0.9042], ["Ta", 0.6134, 0.1146, 0.3939], ["Ta", 0.7589, 0.6892, 0.3479], ["O", 0.9885, 0.7299, 0.7422], ["O", 0.5034, 0.6033, 0.0654], ["Ta", 0.5105, 0.4728, 0.6561], ["Ta", 0.4994, 0.1645, 0.6834], ["O", 0.9533, 0.8267, 0.5445], ["Ta", 0.1262, 0.4855, 0.2457], ["O", 0.5239, 0.0159, 0.3228], ["O", 0.5682, 0.2065, 0.0845], ["Ta", 0.6284, 0.3166, 0.1759], ["O", 0.0801, 0.6182, 0.2059], ["O", 0.7647, 0.8068, 0.855], ["Ta", 0.1202, 0.3028, 0.9815], ["O", 0.8323, 0.2602, 0.602], ["O", 0.6804, 0.4097, 0.0385], ["O", 0.9727, 0.0558, 0.5254], ["O", 0.7877, 0.5576, 0.2702], ["O", 0.9332, 0.1377, 0.8073], ["Ta", 0.6355, 0.7503, 0.5919], ["Ta", 0.3189, 0.6228, 0.824], ["O", 0.8185, 0.247, 0.0051], ["O", 0.6518, 0.9431, 0.1511], ["Si", 0.7912, 0.7065, 0.9464], ["O", 0.919, 0.5084, 0.6345], ["Ta", 0.0366, 0.777, 0.8749], ["Ta", 0.885, 0.1182, 0.9618], ["O", 0.88, 0.6502, 0.4417], ["Si", 0.5726, 0.7066, 0.1096], ["Ta", 0.1816, 0.0467, 0.915], ["Ta", 0.8011, 0.9645, 0.2102], ["O", 0.891, 0.4741, 0.0938], ["O", 0.6743, 0.4645, 0.5947], ["O", 0.8328, 0.9877, 0.6818], ["O", 0.1882, 0.413, 0.6136], ["Ta", 0.7114, 0.9532, 0.7912], ["O", 0.4926, 0.8166, 0.0812], ["O", 0.9242, 0.7314, 0.9821], ["Ta", 0.9276, 0.1395, 0.6481], ["O", 0.1848, 0.4864, 0.3961], ["O", 0.8028, 0.8018, 0.2445], ["O", 0.7822, 0.3835, 0.8075], ["O", 0.0652, 0.9323, 0.897], ["Si", 0.8608, 0.4488, 0.2259], ["O", 0.7354, 0.0937, 0.2699], ["O", 0.4353, 0.5052, 0.7932], ["O", 0.5123, 0.4192, 0.1909], ["O", 0.2594, 0.6082, 0.6862], ["O", 0.5859, 0.7028, 0.2473], ["O", 0.5439, 0.3162, 0.6934], ["O", 0.5635, 0.946, 0.8936], ["O", 0.1749, 0.7051, 0.886], ["O", 0.6986, 0.7114, 0.0497], ["O", 0.7345, 0.0582, 0.4866], ["O", 0.4075, 0.84, 0.2882], ["O", 0.6215, 0.6564, 0.4422], ["O", 0.5252, 0.1485, 0.5286]]}, "run_times": ["r²SCAN and HSE06 on the channel's crystal in our DFT code (8 atoms): 279 s on 16 vCPUs (AMD EPYC).", "melt, quench and vibrations of the glass with PET-MAD, 6 runs (100 atoms): 1,555 to 1,980 s each on 4 vCPUs (AMD EPYC).", "r²SCAN relaxation of the glass in our DFT code, 6 runs (100 atoms): 198 to 371 s each on 16 vCPUs (AMD EPYC, Intel Xeon).", "levels of the glass in our DFT code, once with HSE06 and twice with dielectric-dependent PBE0, 6 runs (100 atoms): 230 to 503 s each on 16 vCPUs (AMD EPYC, Intel Xeon).", "melt and quench of the insulator on the channel with PET-MAD, 10 runs (238 atoms): 548 to 1,627 s each on 16 vCPUs (AMD EPYC, Intel Xeon).", "r²SCAN relaxation of the stack in our DFT code, 10 runs (238 atoms): 249 to 848 s each on 16 vCPUs (AMD EPYC, Intel Xeon)."]}